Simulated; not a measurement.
{"formula": "Pt5ZnGe", "space_group": "P4/mmm", "property": "Bader charges", "method": {"name": "r²SCAN, with Bader's analysis of the density", "program": "our DFT code", "known_error": "In our tests on over 100 crystals, our DFT code's and VASP's mean charges of an element differed by 0.01 e in the median, and by about 0.3 e at most, in perchlorates, where our DFT code's match a calculation with all the electrons."}, "notes": ["A Bader charge is not an oxidation state: in a salt it's usually smaller, and in an alloy it also counts how the atoms share the space.", "Our own script averages the atoms' charges, and gives any maximum of the density on a bond between two like atoms of a non-metal or metalloid to those atoms.", "Electrons between the atoms, as in an electride, count as an atom's unless the density has a maximum there.", "The values leave out spin–orbit coupling."], "structure": {"cell": {"a": 3.906, "c": 7.167}, "sites": [["Pt", "1a", 0, 0, 0], ["Pt", "4i", 0, 0.5, 0.2765], ["Zn", "1c", 0.5, 0.5, 0], ["Ge", "1b", 0, 0, 0.5]], "relaxed_in": "r²SCAN", "starting_structure": "a calculated one from the Open Quantum Materials Database"}, "values": {"mean_charges_e": {"Pt": -0.33, "Zn": 0.84, "Ge": 0.8}, "mean_basin_volumes_Å3": {"Pt": 17.7, "Zn": 9.9, "Ge": 11.2}}, "ground_state": {"method": "r²SCAN", "program": "our DFT code", "energy_above_hull_meV_per_atom": 16, "magnetic_order": "none"}, "run_times": {"this_property": ["Our DFT code, r²SCAN single point with Bader charges (7 atoms, 810 k-points): 23 s on 4 vCPUs (AMD EPYC)."]}}